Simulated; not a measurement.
{"formula": "Cs2RuCl6", "space_group": "Fm-3m", "property": "Bader charges", "method": {"name": "r²SCAN+rVV10, with Bader's analysis of the density", "program": "our DFT code", "known_error": "In our tests on over 100 crystals, our DFT code's and VASP's mean charges of an element differed by 0.01 e in the median, and by about 0.3 e at most, in perchlorates, where our DFT code's match a calculation with all the electrons."}, "notes": ["A Bader charge is not an oxidation state: in a salt it's usually smaller, and in an alloy it also counts how the atoms share the space.", "Our own script averages the atoms' charges, and gives any maximum of the density on a bond between two like atoms of a non-metal or metalloid to those atoms.", "The remaining notes are on the crystal's structure and ground state.", "Without a U, the gap in r²SCAN+rVV10 of a compound with moments on an open d shell can be several times too narrow.", "r²SCAN+rVV10 can choose the wrong magnetic order, or give one to a crystal that really has none."], "caution": "The crystal's structure or ground state is in some doubt; see the notes after the results.", "values": {"mean_charges_e": {"Cs": 0.87, "Ru": 1.43, "Cl": -0.53}, "mean_basin_volumes_Å3": {"Cs": 34.6, "Ru": 12.5, "Cl": 29.3}}, "structure": {"cell": {"a": 10.119}, "sites": [["Cs", "8c", 0.25, 0.25, 0.25], ["Ru", "4a", 0, 0, 0], ["Cl", "24e", 0.2316, 0, 0]], "relaxed_in": "r²SCAN+rVV10", "starting_structure": "a calculated one from the Materials Cloud three-dimensional crystals database, as copied in the data set Massive Atomic Diversity"}, "ground_state": {"method": "r²SCAN+rVV10", "program": "our DFT code", "energy_above_hull_meV_per_atom": 0, "magnetic_order": "antiferromagnetic"}, "notes_on_the_results": {"notes": ["The remaining notes are on the crystal's structure and ground state.", "A distortion to a lower symmetry strains the crystal by up to 1.3% and shifts atoms by up to 0.02 Å, which is averaged out in the structure that is given.", "The ground state leaves out spin–orbit coupling, which is strong on Ru, and can change or remove the moments, and with them the order and any gap."]}, "run_times": {"this_property": ["Our DFT code, r²SCAN+rVV10 single point with Bader charges (18 atoms, 81 k-points, spin-polarised): 3.1 min on 16 vCPUs (AMD EPYC)."]}}